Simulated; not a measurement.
{"material": "amorphous Si₅₆H₄₄ at 1.968 g/cm³", "family": "covalent amorphous films", "design": {"base": "Si", "second": "H", "second_percent": 44, "third": null, "third_percent": 0, "fourth": null, "fourth_percent": 0, "packing": 95}, "nominal_atomic_percent": {"H": 44.0, "Si": 56.0}, "method": "One cell of this glass, which learned potentials quenched from the melt and DFT then relaxed. One cell's values scatter about the glass's. Springs hindered gas molecules from forming while it was hot, and where there is Si they also hinder any O from bonding to C or H. The density is an input. So fast a quench leaves far more dangling bonds than a real film has, and the composition may really crystallise or unmix. VASP then calculated the cells in r²SCAN+rVV10 at one k-point, without spin. A cell counts as relaxed if no force is over 0.15 eV/Å. A learned potential proposes how the ions follow a strain or a field, and directions in which it slides are pinned. That can leave one cell's modulus a fifth too high. The moduli are Voigt's averages, an upper bound. Neighbours are counted within 0.4 Å of the sum of their covalent radii but not across four-membered rings, and their means are over the atoms other than hydrogen. The mean bond length averages each kind of bond's median, and leaves out bonds to hydrogen. The formation energy is from the elements' crystals and molecules, whose runs had their own cutoff and k-meshes, with no correction. The electrons' responses are plain r²SCAN's. The spectrum is of independent electrons on a finer mesh, with the empty bands raised by HSE06's shift. The index is at 633 nm, from ε∞ in a finite field, with that spectrum's dispersion. A defect's absorption can pull a cell's index below √ε∞.", "check_against_measurements": {"summary": "Against measurements on deposited films, at their measured densities, this method's mean error, and its root-mean-square error in a change, were: Young's modulus 15% high and 31% (9 cases, and 4 with no value); index 31% high and 76% (10 cases, and 7 with no value); dielectric constant κ 4% low and 23% (13 cases, and 1 with no value). Over amorphous materials of all sorts, they were 1% high and 2% for 50 bond lengths, and 1% high and 13% for 53 coordination numbers. The index did no better than predicting no change. No formation energy or thermal conductivity was compared.", "properties": {"Young's modulus": {"bar": "missed, with an error in a change of 31%, against a bar of 22% and 143% for predicting no change", "least_change_taken_as_resolved": "37%"}, "dielectric constant κ": {"bar": "missed, with an error in a change of 23%, against a bar of 15% and 40% for predicting no change", "least_change_taken_as_resolved": "27%"}, "mean bond length": {"bar": "missed, with an error in a change of 2.7% among films, against a bar of 2% and 22% for predicting no change", "least_change_taken_as_resolved": "4%"}, "mean coordination number": {"bar": "missed, with an error in a change of 13% (15% among films), against a bar of 10% and 69% for predicting no change", "least_change_taken_as_resolved": "17%"}}, "failed": {"refractive index": "an error in a change of 76%, against a bar of 3.5% and 18% for predicting no change"}}, "atoms_in_the_cell": {"H": 64, "Si": 81}, "density_g_per_cm3": 1.968, "youngs_modulus_gpa": 68.072, "mean_coordination": 4.0, "mean_bond_length_angstrom": 2.331, "formation_energy_ev_per_atom": 0.193, "pressure_gpa": 3.415, "bulk_modulus_gpa": 46.514, "shear_modulus_gpa": 27.097, "hse06_gap_between_levels_at_gamma_ev": 0.499, "failures": ["It gave no response to a field. Its gap in r²SCAN is under 0.25 eV, which is too narrow for a finite field."], "structure_from_the_learned_potential": {"cubic_cell_side_angstrom": 12.544, "positions_angstrom": {"H": [[0.647, 1.004, 9.239], [7.319, 7.957, 7.079], [9.383, 8.752, 11.823], [0.942, 0.716, 1.927], [6.282, 1.666, 6.937], [3.299, 2.715, 12.19], [2.33, 6.159, 11.684], [10.101, 2.847, 7.35], [12.488, 4.951, 4.676], [8.206, 10.343, 5.292], [3.292, 10.672, 9.562], [2.89, 8.17, 0.724], [3.767, 3.554, 9.063], [8.21, 0.59, 3.691], [3.274, 1.586, 1.458], [6.365, 5.769, 0.728], [8.162, 9.886, 7.768], [4.618, 9.358, 12.193], [9.334, 1.867, 5.351], [8.376, 10.957, 2.609], [5.564, 0.701, 0.376], [5.133, 7.79, 0.84], [9.829, 6.91, 2.748], [5.056, 11.575, 11.552], [1.332, 3.172, 9.035], [2.856, 8.714, 10.868], [1.155, 3.358, 3.14], [9.98, 9.853, 3.897], [4.371, 4.624, 4.455], [4.795, 2.105, 3.136], [6.381, 10.973, 6.664], [5.238, 10.381, 8.371], [6.013, 3.033, 9.354], [3.525, 3.46, 6.563], [4.582, 1.628, 10.648], [10.04, 12.019, 4.534], [8.056, 9.367, 9.883], [10.634, 4.971, 7.019], [2.668, 5.289, 0.819], [0.166, 5.533, 1.683], [9.367, 0.483, 8.235], [6.099, 9.789, 2.52], [8.234, 5.568, 5.931], [2.963, 1.276, 8.686], [12.111, 11.105, 1.353], [10.055, 6.694, 6.331], [5.4, 0.102, 9.305], [8.035, 0.202, 6.398], [11.923, 9.054, 2.846], [6.006, 3.473, 1.321], [7.839, 9.737, 0.657], [1.167, 7.234, 2.802], [3.783, 4.023, 2.464], [5.378, 3.681, 11.569], [11.56, 3.307, 3.772], [4.438, 5.771, 11.928], [9.073, 8.418, 5.153], [11.61, 1.856, 9.453], [10.192, 11.599, 6.595], [11.797, 7.277, 1.261], [4.485, 12.411, 6.773], [6.511, 11.725, 4.41], [5.774, 9.43, 10.407], [5.195, 1.044, 5.044]], "Si": [[11.193, 12.116, 3.605], [8.734, 7.762, 2.188], [11.833, 4.624, 0.908], [6.986, 10.266, 10.367], [8.312, 1.441, 0.874], [10.24, 5.688, 12.092], [12.441, 10.017, 3.862], [6.812, 7.21, 3.334], [7.519, 5.324, 4.43], [12.205, 1.312, 7.08], [7.954, 5.226, 7.574], [8.631, 3.815, 3.113], [11.769, 5.239, 7.942], [3.284, 8.555, 4.471], [3.617, 11.786, 3.581], [9.431, 9.913, 2.527], [2.04, 11.154, 10.206], [5.675, 5.403, 7.255], [4.422, 10.761, 0.078], [6.855, 12.384, 9.456], [5.606, 8.599, 4.736], [7.478, 3.563, 1.14], [10.444, 1.042, 1.777], [11.23, 2.463, 10.756], [10.067, 8.164, 6.217], [5.449, 6.55, 1.59], [11.025, 10.219, 0.833], [3.489, 5.408, 2.04], [8.694, 6.878, 9.08], [9.041, 2.949, 10.272], [1.242, 5.449, 5.224], [5.587, 4.321, 5.244], [2.18, 11.092, 12.468], [0.047, 0.912, 4.823], [12.397, 7.758, 10.651], [8.769, 3.079, 7.973], [8.819, 7.505, 12.427], [4.554, 9.094, 8.11], [10.809, 3.251, 2.497], [1.709, 2.35, 4.089], [1.993, 2.188, 11.73], [7.295, 6.522, 10.918], [3.449, 11.76, 5.929], [0.568, 3.313, 7.774], [2.11, 10.069, 3.149], [10.063, 11.351, 11.612], [1.234, 12.256, 6.444], [6.143, 2.099, 5.424], [2.13, 3.518, 6.055], [6.636, 12.516, 1.12], [10.797, 6.239, 9.876], [3.593, 7.953, 9.832], [1.262, 5.896, 10.685], [0.659, 6.809, 6.96], [0.38, 3.855, 11.538], [2.935, 9.558, 6.551], [1.792, 9.129, 1.029], [8.212, 1.898, 4.378], [5.755, 2.518, 10.734], [12.239, 8.709, 5.816], [2.016, 0.895, 9.765], [2.285, 6.642, 3.59], [10.679, 10.559, 9.462], [4.971, 6.277, 10.646], [12.258, 8.348, 0.361], [5.872, 7.683, 6.845], [8.265, 4.556, 11.726], [9.276, 9.023, 8.233], [10.661, 12.264, 7.843], [0.314, 9.772, 9.469], [7.686, 1.305, 11.121], [2.285, 6.418, 8.658], [0.777, 10.103, 7.223], [7.82, 10.975, 12.357], [3.485, 1.431, 2.91], [4.123, 4.985, 8.871], [6.748, 10.566, 5.292], [5.325, 11.02, 2.22], [7.773, 0.974, 7.63], [11.37, 0.659, 12.231], [1.044, 0.485, 0.453]]}}, "structure_relaxed_by_dft": {"cubic_cell_side_angstrom": 12.544, "positions_angstrom": {"H": [[0.661, 1.079, 9.361], [7.316, 7.974, 7.164], [9.43, 8.707, 11.874], [0.915, 0.715, 1.934], [6.267, 1.667, 6.947], [3.319, 2.776, 12.256], [2.347, 6.193, 11.707], [10.108, 2.81, 7.329], [12.456, 4.972, 4.692], [8.235, 10.356, 5.277], [3.31, 10.686, 9.579], [2.874, 8.166, 0.687], [3.781, 3.569, 9.076], [8.193, 0.599, 3.652], [3.243, 1.531, 1.444], [6.318, 5.707, 0.729], [8.221, 9.875, 7.759], [4.589, 9.386, 12.161], [9.342, 1.943, 5.272], [8.322, 10.978, 2.603], [5.583, 0.705, 0.34], [5.088, 7.761, 0.667], [9.814, 6.934, 2.866], [5.024, 11.622, 11.532], [1.345, 3.231, 9.066], [2.795, 8.734, 10.87], [1.146, 3.379, 3.156], [9.954, 9.917, 3.922], [4.341, 4.614, 4.511], [4.828, 2.096, 3.085], [6.398, 10.952, 6.688], [5.212, 10.385, 8.358], [5.964, 2.739, 9.216], [3.522, 3.55, 6.603], [4.599, 1.524, 10.785], [10.053, 12.084, 4.524], [8.088, 9.301, 9.927], [10.582, 4.975, 7.104], [2.562, 5.258, 0.84], [0.17, 5.561, 1.741], [9.423, 0.543, 8.282], [6.045, 9.756, 2.51], [8.246, 5.566, 5.914], [2.996, 1.353, 8.722], [12.077, 11.149, 1.363], [10.121, 6.614, 6.191], [5.456, 0.081, 9.286], [8.094, 0.209, 6.349], [11.885, 9.078, 2.817], [5.956, 3.367, 1.185], [7.809, 9.662, 0.669], [1.159, 7.252, 2.845], [3.804, 4.036, 2.47], [5.525, 3.664, 11.387], [11.468, 3.293, 3.824], [4.419, 5.656, 11.893], [9.008, 8.396, 5.143], [11.644, 1.892, 9.445], [10.209, 11.59, 6.581], [11.752, 7.289, 1.27], [4.545, 12.364, 6.766], [6.49, 11.733, 4.422], [5.767, 9.401, 10.342], [5.168, 1.094, 5.018]], "Si": [[11.232, 12.151, 3.62], [8.727, 7.771, 2.253], [11.851, 4.634, 0.958], [7.005, 10.212, 10.35], [8.321, 1.399, 0.86], [10.238, 5.664, 12.146], [12.448, 10.031, 3.83], [6.745, 7.19, 3.265], [7.549, 5.364, 4.364], [12.211, 1.365, 7.061], [8.035, 5.253, 7.594], [8.528, 3.824, 3.002], [11.749, 5.275, 7.985], [3.309, 8.539, 4.487], [3.615, 11.787, 3.591], [9.389, 9.94, 2.559], [2.057, 11.195, 10.198], [5.752, 5.38, 7.27], [4.408, 10.793, 0.061], [6.916, 12.333, 9.415], [5.646, 8.579, 4.754], [7.431, 3.506, 1.033], [10.462, 1.069, 1.762], [11.249, 2.494, 10.749], [10.024, 8.088, 6.18], [5.4, 6.574, 1.51], [10.992, 10.244, 0.858], [3.46, 5.405, 2.014], [8.684, 6.861, 9.161], [9.054, 2.935, 10.244], [1.218, 5.458, 5.246], [5.637, 4.366, 5.202], [2.161, 11.103, 12.47], [0.126, 0.897, 4.835], [12.4, 7.785, 10.683], [8.781, 3.087, 7.967], [8.822, 7.486, 12.5], [4.529, 9.089, 8.123], [10.753, 3.279, 2.517], [1.749, 2.376, 4.092], [2.028, 2.222, 11.775], [7.29, 6.545, 10.979], [3.47, 11.739, 5.95], [0.559, 3.356, 7.807], [2.127, 10.06, 3.153], [10.038, 11.343, 11.596], [1.283, 12.29, 6.525], [6.146, 2.117, 5.442], [2.133, 3.53, 6.077], [6.634, 12.487, 1.091], [10.803, 6.256, 9.945], [3.581, 7.958, 9.876], [1.274, 5.929, 10.709], [0.63, 6.841, 6.969], [0.397, 3.884, 11.567], [2.905, 9.533, 6.55], [1.79, 9.129, 1.03], [8.19, 1.923, 4.324], [5.792, 2.393, 10.665], [12.179, 8.769, 5.824], [2.057, 0.939, 9.801], [2.291, 6.629, 3.607], [10.681, 10.557, 9.445], [4.965, 6.265, 10.654], [12.237, 8.377, 0.397], [5.882, 7.669, 6.881], [8.272, 4.548, 11.687], [9.293, 8.954, 8.235], [10.675, 12.277, 7.821], [0.33, 9.79, 9.488], [7.764, 1.235, 11.086], [2.279, 6.431, 8.664], [0.756, 10.117, 7.233], [7.791, 10.902, 12.368], [3.504, 1.434, 2.896], [4.134, 4.997, 8.839], [6.769, 10.57, 5.302], [5.314, 11.018, 2.214], [7.832, 0.964, 7.597], [11.37, 0.665, 12.199], [1.04, 0.5, 0.457]]}}, "run_times": ["melt and quenches on learned NEPs in LAMMPS, and an anneal on PET-MAD-S 1.6, 6 runs (145 to 146 atoms): 6,399 to 7,099 s each on 4 vCPUs (AMD EPYC).", "r²SCAN+rVV10 relaxation in VASP, 6 runs (145 to 146 atoms): 216 to 1,319 s each on 16 vCPUs (AMD EPYC, Intel Xeon).", "r²SCAN response to a field in VASP, with no result: 45 s on 16 vCPUs (AMD EPYC).", "r²SCAN+rVV10 elastic constants in VASP, 6 runs (145 to 146 atoms): 608 to 1,052 s each on 16 vCPUs (AMD EPYC, Intel Xeon).", "HSE06 levels in VASP, 4 runs (145 to 146 atoms): 64 to 109 s each on 16 vCPUs (AMD EPYC).", "r²SCAN optical spectrum in VASP, 4 runs (145 to 146 atoms): 224 to 513 s each on 16 vCPUs (AMD EPYC, Intel Xeon).", "r²SCAN response to a field in VASP, 3 runs (145 to 146 atoms): 485 to 2,335 s each on 16 vCPUs (AMD EPYC).", "r²SCAN+rVV10 force constants in VASP, 3 runs (145 to 146 atoms): 471 to 716 s each on 16 vCPUs (AMD EPYC, Intel Xeon)."]}